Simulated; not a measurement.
{"formula": "CaPtSi", "space_group": "P2_1/c", "property": "band gap", "method": {"name": "HSE06, without phonons or spin–orbit coupling", "program": "dft", "known_error": "In our tests HSE06 closed several narrow gaps, of up to 0.3 eV, and an optical one of 0.75 eV. A zero can also be false where the real crystal has a lower symmetry."}, "notes": ["The remaining notes are on the crystal's structure and ground state.", "A real form can lie above another if it is made at high pressure or temperature. DFT can also misrank two forms, as r²SCAN puts rutile above anatase, and hcp Co above bcc."], "structure": {"cell": {"a": 5.935, "b": 5.9, "c": 7.699, "beta": 117.79}, "sites": [["Ca", "4e", 0.2039, 0.1299, 0.3868], ["Pt", "4e", 0.3759, 0.6078, 0.3095], ["Si", "4e", 0.2381, 0.6221, 0.5556]], "relaxed_in": "r²SCAN", "starting_structure": "a calculated one from the Materials Project"}, "values": {"band_gap_eV": 0.0, "band_gap_with_spin_orbit_eV": null}, "ground_state": {"method": "r²SCAN", "program": "dft", "energy_above_hull_meV_per_atom": 23, "band_gap_eV": 0.0, "band_gap_with_spin_orbit_eV": 0.0, "magnetic_order": "none"}, "notes_on_the_results": {"notes": ["HSE06 with spin–orbit coupling wasn't run, since so plain a metal would have no gap with it either.", "The remaining notes are on the crystal's structure and ground state.", "The crystal lies 23 meV per atom above another structure of this formula, one from the Materials Project in space group P2_13."]}, "run_times": {"this_property": ["HSE06 single point with band energies (12 atoms, 80 k-points, bands at 8 k-points): 3.0 min on 16 vCPUs (AMD EPYC)."]}}